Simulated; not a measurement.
{"formula": "SnAs4Te7", "space_group": "P-3m1", "property": "spin–orbit splittings at the band edges", "method": {"name": "r²SCAN with spin–orbit coupling", "program": "dft", "known_error": "In our tests on 11 semiconductors with no atom heavier than tellurium, r²SCAN's split-off energies were typically 5% under the measured ones (in Carrier and Wei, arXiv:cond-mat/0403409), while its gaps are usually too narrow, and its spin splittings have had only one test against measurement (Sakano et al., arXiv:1205.3005)."}, "notes": ["The bands, and so the gap, were made self-consistent with spin–orbit coupling, with no atom moved.", "The remaining notes are on the crystal's structure and ground state.", "With spin–orbit coupling a gap in r²SCAN+rVV10 is usually too narrow, so it needn't be nearer the real one than the gap without."], "caution": "The crystal's structure or ground state is in some doubt; see the notes after the results.", "structure": {"cell": {"a": 4.117, "c": 23.395}, "sites": [["Sn", "1a", 0, 0, 0], ["As", "2d", "1/3", "2/3", 0.1635], ["As", "2d", "1/3", "2/3", 0.4225], ["Te", "1b", 0, 0, 0.5], ["Te", "2c", 0, 0, 0.229], ["Te", "2d", "1/3", "2/3", 0.6445], ["Te", "2d", "1/3", "2/3", 0.9154]], "relaxed_in": "r²SCAN+rVV10", "starting_structure": "a calculated one from the Open Quantum Materials Database"}, "values": {"r²SCAN_gap_without_the_coupling_eV": 0.27, "r²SCAN_gap_with_the_coupling_eV": 0.0}, "ground_state": {"method": "r²SCAN+rVV10", "program": "dft", "energy_above_hull_meV_per_atom": 27, "magnetic_order": "none"}, "notes_on_the_results": {"notes": ["With the coupling any gap is under 0.05 eV in this functional, so there are no band edges to tell of.", "HSE06 with the coupling keeps a gap, of 0.14 eV.", "The remaining notes are on the crystal's structure and ground state.", "In r²SCAN+rVV10, a gap as narrow as this crystal's is often half the real one, or less."]}, "run_times": {"this_property": ["r²SCAN single point, 2 runs (12 atoms): 8 s (36 k-points) and 12 s (144 k-points) on 4 vCPUs (AMD EPYC).", "r²SCAN single point with band energies, 4 runs (12 atoms, 144 k-points): from 13 s (bands at 77 k-points) to 16 s (bands at 52 k-points) on 16 vCPUs (AMD EPYC), summing to 58 s.", "r²SCAN single point with band energies (12 atoms, 144 k-points, bands at 19 k-points): 15 s on 4 vCPUs (AMD EPYC).", "r²SCAN+SOC single point with band energies (12 atoms, 98 k-points, with a search for the band edges over many further k-points): 30 s on 16 vCPUs (AMD EPYC).", "Together these used 26 vCPU-minutes."]}}